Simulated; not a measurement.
{"formula": "Ag2CdSnSe4", "space_group": "I-42m", "property": "Raman spectrum", "method": {"name": "harmonic modes at Γ, from force constants by displacements in r²SCAN+rVV10, and Born charges and Raman tensors by perturbation theory in r²SCAN, with Placzek's formula for a powder's areas at 532 nm and 300 K, off resonance", "program": "The DFT code, with our own scripts for the modes, their symmetries and their areas", "known_error": "In our tests on 40 insulators, half of 110 measured Raman lines were met within 1.4%, and nine in ten within 7%."}, "notes": ["Strongest means of largest area. Widths aren't calculated, and a narrow line may stand taller.", "Only a few kinds of bond are examined in naming a mode's motion, so it may also stretch others.", "Wavevectors q are in the reciprocal axes of the conventional cell.", "The values leave out spin–orbit coupling.", "The remaining notes are on the crystal's structure and ground state.", "The ground state's two gaps alone don't show whether spin–orbit coupling has inverted the bands.", "r²SCAN+rVV10 puts Cu's and Ag's filled d levels too high, so such a compound's gap is typically 0.6 to 1.1 eV too narrow, and can close."], "caution": "Some of these results are doubtful; see the notes after them.", "values": {"lines_allowed_by_symmetry": 14, "strongest_line_cm-1": null, "strongest_line_percent_of_area": null, "strongest_line_efficiency_1e-9_per_cm_per_sr": null, "total_efficiency_1e-9_per_cm_per_sr": null, "lines": [{"frequency_cm-1": 22, "symmetry": "E", "area_percent_of_strongest": null, "kinetic_energy_and_motion": "Ag 39%, Se 28%, Cd 26%"}, {"frequency_cm-1": 28, "symmetry": "B1", "area_percent_of_strongest": null, "kinetic_energy_and_motion": "Ag 76%, Se 24%"}, {"frequency_cm-1": 52, "symmetry": "E", "area_percent_of_strongest": null, "kinetic_energy_and_motion": "Ag 60%, Se 21%, Sn 15%"}, {"frequency_cm-1": 55, "symmetry": "B2", "area_percent_of_strongest": null, "kinetic_energy_and_motion": "Cd 48%, Sn 26%, Se 26%"}, {"frequency_cm-1": 115, "symmetry": "B2", "area_percent_of_strongest": null, "kinetic_energy_and_motion": "Ag 71%; stretches Ag–Se"}, {"frequency_cm-1": 117, "symmetry": "E", "area_percent_of_strongest": null, "kinetic_energy_and_motion": "Ag 37%, Cd 33%, Sn 16%"}, {"frequency_cm-1": 148, "symmetry": "E", "area_percent_of_strongest": null, "kinetic_energy_and_motion": "Se 66%, Ag 29%; stretches Ag–Se"}, {"frequency_cm-1": 165, "symmetry": "A1", "area_percent_of_strongest": null, "kinetic_energy_and_motion": "Se 100%"}, {"frequency_cm-1": 170, "symmetry": "E", "area_percent_of_strongest": null, "kinetic_energy_and_motion": "Se 71%, Cd 23%"}, {"frequency_cm-1": 180, "symmetry": "B2", "area_percent_of_strongest": null, "kinetic_energy_and_motion": "Se 65%, Cd 32%"}, {"frequency_cm-1": 181, "symmetry": "B1", "area_percent_of_strongest": null, "kinetic_energy_and_motion": "Se 76%, Ag 24%; stretches Ag–Se"}, {"frequency_cm-1": 189, "symmetry": "A1", "area_percent_of_strongest": null, "kinetic_energy_and_motion": "Se 100%; stretches Sn–Se"}, {"frequency_cm-1": 220, "symmetry": "E", "area_percent_of_strongest": null, "kinetic_energy_and_motion": "Se 58%, Sn 41%; stretches Sn–Se"}, {"frequency_cm-1": 231, "symmetry": "B2", "area_percent_of_strongest": null, "kinetic_energy_and_motion": "Se 53%, Sn 46%; stretches Sn–Se"}], "optical_modes_by_where_symmetry_allows_them": {"Raman": "2A1 + 2B1", "Raman and infrared": "4B2 + 6E", "neither Raman nor infrared": "A2"}, "mean_electronic_permittivity": null}, "structure": {"cell": {"a": 5.971, "c": 12.358}, "sites": [["Ag", "4d", 0, 0.5, 0.25], ["Cd", "2a", 0, 0, 0], ["Sn", "2b", 0, 0, 0.5], ["Se", "8i", 0.2422, 0.2422, 0.376]], "relaxed_in": "r²SCAN+rVV10", "starting_structure": "a calculated one from the Open Quantum Materials Database"}, "ground_state": {"method": "r²SCAN+rVV10", "program": "dft", "energy_above_hull_meV_per_atom": 14, "magnetic_order": "none"}, "notes_on_the_results": {"notes": ["In r²SCAN+rVV10 the crystal has almost no gap, so any laser would be in resonance.", "In r²SCAN+rVV10 the least direct gap is only 0.14 eV, under our limit of 0.3 eV, below which the response to a field may not be converged.", "In r²SCAN+rVV10 the least direct gap is only 0.14 eV, under our limit of 0.7 eV, below which a response of third order depends strongly on the gap, and may not be converged. So the lines' areas, the permittivity and any longitudinal frequency are unsettled, and nothing that rests on them counts as a value.", "Its lines under 50 cm⁻¹ aren't counted among the strongest, in the shares or in the efficiencies. They lie close to the laser's own line, and their areas go nearly as the inverse square of an unsure frequency. As calculated, and in percent of the strongest line above 50 cm⁻¹, those areas are 11 at 22 and 6 at 28 cm⁻¹.", "By the unsettled areas, the line of largest area above 50 cm⁻¹, at 189 cm⁻¹ and of symmetry A1, has an efficiency of 227433 × 10⁻⁹ per cm and steradian, and 80% of the area of all the transverse lines above 50 cm⁻¹. Together, they have 285574 × 10⁻⁹ per cm and steradian.", "In the vibration at 189 cm⁻¹, with the largest move of an atom taken as 0.1 Å, the first-order changes of length include +0.10 Å for Sn–Se (2.56 Å long), −0.04 Å for Ag–Se (2.62 Å long) and −0.03 Å for Cd–Se (2.66 Å long).", "With a least direct gap of only 0.14 eV in r²SCAN+rVV10, the Raman strengths are rough, and in our test a gap of 1.2 eV gave ZnO the wrong strongest line. They grow fast as a gap narrows, so any error in the gap shows in them, and a laser of 2.33 eV that is near the real gap, or above it, gives other strengths, by resonance.", "Polar modes are given at their transverse frequencies, with only the Raman area that is scattered within about 15 cm⁻¹ of those. Their longitudinal and oblique waves scatter at other frequencies, up to 241 cm⁻¹, and are left out of the lines, the total and the shares.", "Its harmonic spectrum, by frozen waves, has a mode of 13i cm⁻¹ at the zone-boundary point q = (0, 0, 1), so the crystal may distort at 0 K, and all of this is for the undistorted structure.", "The remaining notes are on the crystal's structure and ground state.", "Learned potentials relaxed some other structures of this formula and put them higher, and DFT didn't calculate them, so one may still be lower."]}, "run_times": {"this_property": ["r²SCAN+rVV10 finite-difference Γ-point phonons with their ground state, 2 runs (8 atoms): 87 s (200 k-points) and 6.4 min (800 k-points) on 16 vCPUs (AMD EPYC).", "r²SCAN DFPT permittivity and Born charges with their ground state (8 atoms, 200 k-points, 12×12×12 k-mesh for the density and further k-points of its own for the field's response): 69 s on 16 vCPUs (AMD EPYC).", "r²SCAN DFPT Raman tensors and χ⁽²⁾ with their ground state (8 atoms, 4×4×4 k-mesh, 8×8×8 k-mesh for the density and further k-points of its own for the field's response): 18 min on 16 vCPUs (AMD EPYC).", "Together these used 7.1 vCPU-hours."]}}